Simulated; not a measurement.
{"formula": "MnFeCo6", "space_group": "Amm2", "property": "magnetic moments under pressure", "method": {"name": "r²SCAN, from cells of slightly less and more volume with the shape and atoms relaxed, at 0 K", "program": "dft", "known_error": "In our tests of r²SCAN on three strongly magnetic metals, the net moment's fall with pressure was within 12% of the measured one in two of them, but three times too small in YFe₂, and in 29 crystals whose d ln m/d ln V was 1 or more, another meta-GGA found no magnetic order in half, and typically differed by a factor of two in the rest."}, "notes": ["The remaining notes are on the crystal's structure and ground state.", "r²SCAN puts the magnetic metals Cr, Fe and Co too low in energy beside many of their compounds, so one that has been made can seem unstable, most of all where that element is among its competing phases.", "r²SCAN can give a metal moments that are too large, or that the real one lacks, and can choose the wrong order."], "structure": {"cell": {"a": 4.004, "b": 5.676, "c": 7.995}, "sites": [["Mn", "2a", 0, 0, 0], ["Fe", "2b", 0.5, 0, 0.2492], ["Co", "2a", 0, 0, 0.5029], ["Co", "2b", 0.5, 0, 0.7514], ["Co", "4d", 0, 0.2493, 0.25], ["Co", "4e", 0.5, 0.2436, 0.5016]], "relaxed_in": "r²SCAN", "starting_structure": "a calculated one from the Alexandria database"}, "values": {"log_moment_slope_with_log_volume": 0.42, "hydrostatic_bulk_modulus_GPa": 191}, "ground_state": {"method": "r²SCAN", "program": "dft", "energy_above_hull_meV_per_atom": 10, "magnetic_order": "ferromagnetic"}, "notes_on_the_results": {"notes": ["With 2% less and more volume (steps of 0.02 in ln V), and the shape and atoms relaxed, in the same magnetic order, the pressure changes by +4.01 and −3.63 GPa, which is a bulk modulus of 191 GPa. Each 1% of volume changes a by 0.33%, b by 0.32% and c by 0.34%.", "The integral of the spin density's size, which is 2.47 μB per atom, changes by −0.86% when squeezed and by +0.83% when stretched, so d ln m/d ln V is 0.42. The net moment changes by −0.130 and +0.130 μB per formula unit."]}, "run_times": {"this_property": ["r²SCAN relaxation in a fixed cell, 6 runs (8 atoms, 1,000 k-points, spin-polarised): from 35 s (2 steps) to 57 s (3 steps) on 16 vCPUs (AMD EPYC), summing to 4.6 min."]}}